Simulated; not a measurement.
{"formula": "Gd2Zn2SbAsO2", "space_group": "P4mm", "property": "Mössbauer parameters", "of": {"nucleus": "121Sb"}, "method": {"name": "r²SCAN", "program": "dft", "known_error": "In our tests its isomer shifts missed 16 measured ones by 0.5 mm/s on average, and its quadrupole couplings missed 83 measured ones of various elements, three of them Sb's, by 10% in the median."}, "notes": ["The parameters are for atoms at rest. Velocities are for the γ ray of 37.13 keV. The coupling is eQVzz, for the ground level's tabulated quadrupole moment Q of −543 mb (Stone, IAEA, INDC(NDS)-0833, 2021).", "The hyperfine field rests on the calculated magnetic order, leaves out its orbital and dipolar parts, and isn't given as a value. At Sb in Pd₂MnSb it was 15% too large (Phys. Rev. C 13, OSTI 7362589).", "The isomer shift is against InSb, from the density at the nucleus by a straight line that is fitted to the measured shifts of 16 sites. In our tests that line put InSb itself at +0.47 mm/s, and not at zero. How well it ranks similar crystals hasn't been tested.", "Spin–orbit coupling is left out, which can move the gradients at and beside Gd and Sb. In our tests it moved some heavy elements' by next to nothing, and Bi's in Bi₂Se₃ by over half.", "The gradients are those of the magnetic state, whose order, uneven filling of the orbitals or slight distortion can give a site a gradient or an asymmetry that the structure's symmetry forbids.", "The remaining notes are on the crystal's structure and ground state.", "With spin–orbit coupling a gap in r²SCAN is usually too narrow, so it needn't be nearer the real one than the gap without.", "r²SCAN can choose the wrong magnetic order, or give one to a crystal that really has none."], "caution": "The crystal's structure or ground state is in some doubt; see the notes after the results.", "values": {"sites": {"Sb": {"isomer_shift_mm_per_s": 0.83, "quadrupole_coupling_mm_per_s": -3.96, "Vzz_1e21_V_per_m2": 9.03, "asymmetry": 0, "Vzz_axis": "along c", "contact_hyperfine_field_T": null}}}, "structure": {"cell": {"a": 4.032, "c": 9.197}, "sites": [["Gd", "1a", 0, 0, 0], ["Gd", "1b", 0.5, 0.5, 0.2382], ["Zn", "2c", 0.5, 0, 0.6411], ["Sb", "1a", 0, 0, 0.4474], ["As", "1b", 0.5, 0.5, 0.8118], ["O", "2c", 0.5, 0, 0.1196]], "relaxed_in": "r²SCAN", "starting_structure": "a calculated one from the Open Quantum Materials Database"}, "ground_state": {"method": "r²SCAN", "program": "dft", "energy_above_hull_meV_per_atom": 7, "magnetic_order": "ferrimagnetic", "kind_of_order_is_decided_in_this_method": false}, "notes_on_the_results": {"notes": ["At Sb the calculation gives a contact hyperfine field of size 2.6 T.", "By Löwdin's projections, Sb's valence shell holds 1.71 s and 4.42 p electrons, of which the p orbital along the axis of Vzz holds 1.44 electrons, and the two across it 1.49 each on average. These counts move charge from anions to cations, so they compare only between sites with like neighbours, and to about 0.03 electron. In our tests an imbalance of under 0.2 electron followed the gradient poorly. In a few test crystals an s electron was worth about −19 mm/s of shift, and a p electron +1.", "The remaining notes are on the crystal's structure and ground state.", "The magnetic order is undecided, since the lowest states are too close to rank with confidence. Its opposed Gd moments are equal, as in an antiferromagnet, and it counts as ferrimagnetic only because no symmetry relates their sites.", "Without spin–orbit coupling, a narrow gap in r²SCAN of a compound of Sb, Te, Hg or Tl can be too wide as well as too narrow."]}, "run_times": {"this_property": ["r²SCAN single point with electric field gradients (8 atoms, 256 k-points, spin-polarised): 94 s on 4 vCPUs (Intel Xeon).", "r²SCAN single point (8 atoms, 256 k-points, spin-polarised): 1.7 min on 4 vCPUs (Intel Xeon).", "Together these used 13 vCPU-minutes."]}}